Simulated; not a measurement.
{"formula": "BaZr4(AsO4)6", "space_group": "R-3", "property": "relaxed structure and formation energy", "method": {"name": "r²SCAN", "program": "dft", "known_error": "On oxides and halides in our tests, it missed measured formation enthalpies by 0.07 eV per atom and volumes by 1% on average. Its competing phases and elements may have used any of our builds. Put on one zero, their energies agreed within 0.13 meV per atom in nine of ten, but about one magnetic run in fifty ended in another state."}, "notes": ["A learned potential took the relaxation's first steps, and DFT finished it. No distortion of lower symmetry was looked for, except any that an order of spins or orbitals brings, so the crystal may be unstable against one.", "The hull is built from a list of measured and predicted phases of these elements, in the same method. Most of those were relaxed by a learned potential and then loosely by DFT, which in a few left the potential's cell as it was.", "In our tests the cohesive energies of 22 transition metals missed by 0.4 eV per atom on average, and a compound carries its elements' errors in proportion.", "A label such as Zr1 counts that element's sites, in the structure's order.", "The formation energy is relative to bcc Ba, ω-Zr (lower in r²SCAN than its usual form), black As (not its usual form) and O₂ molecules.", "Our list of phases has no other structure of this formula, so none was compared.", "The gap in r²SCAN is typically 20 to 30% too narrow, by our tests."], "structure": {"cell": {"a": 8.923, "c": 24.765}, "sites": [["Ba", "3a", 0, 0, 0], ["Zr", "6c", 0, 0, 0.1481], ["Zr", "6c", 0, 0, 0.3527], ["As", "18f", 0.0036, 0.2845, 0.7484], ["O", "18f", 0.0151, 0.1854, 0.0906], ["O", "18f", 0.0167, 0.8193, 0.1934], ["O", "18f", 0.0736, 0.2184, 0.3978], ["O", "18f", 0.0856, 0.2192, 0.6984]], "relaxed_in": "r²SCAN", "before_relaxation": {"source": "a guess, made by putting other elements into another crystal's structure, and relaxing or resizing it with learned potentials", "space_group": "R-3", "cell": {"a": 8.975, "c": 24.665}, "sites": [["Ba", "3a", 0, 0, 0], ["Zr", "6c", 0, 0, 0.1479], ["Zr", "6c", 0, 0, 0.3534], ["As", "18f", 0.0033, 0.2842, 0.7485], ["O", "18f", 0.01, 0.1824, 0.0904], ["O", "18f", 0.0159, 0.8198, 0.1932], ["O", "18f", 0.0702, 0.2162, 0.3992], ["O", "18f", 0.0801, 0.2171, 0.6977]]}}, "values": {"formation_energy_eV_per_atom": -2.335, "energy_above_hull_meV_per_atom": 0, "cohesive_energy_eV_per_atom": 5.48, "band_gap_eV": 5.22, "gap_is_direct": false, "least_direct_gap_eV": 5.24, "density_g_per_cm3": 3.9, "volume_Å3_per_atom": 16.26, "magnetic_order": "none", "dimensions_of_bonding": 3, "is_polar": false, "nearest_neighbours_Å": {"As–O": 1.67, "Zr–O": 2.03, "Ba–O": 2.75}, "neighbours": {"Ba": "12 O (6 at 2.75 and 6 at 3.55 Å)", "Zr1 and Zr2": "6 O at 2.03 to 2.14 Å [ZrO₆ octahedron, angles 80 to 98°]", "As": "4 O (2 at 1.67, 1 at 1.68 and 1 at 1.69 Å) [AsO₄ tetrahedron, angles 105 to 113°]", "O1": "1 As at 1.69 Å, 1 Zr at 2.14 Å (As–O–Zr 140°) and 1 Ba at 2.75 Å", "O2 and O3": "1 As at 1.67 Å and 1 Zr at 2.03 to 2.05 Å (As–O–Zr 150 to 152°)", "O4": "1 As at 1.68 Å, 1 Zr at 2.13 Å (As–O–Zr 138°) and 1 Ba at 3.55 Å"}, "shortest_distances_of_other_pairs_Å": {"Ba–Zr": 3.67, "Ba–As": 3.79}, "lowest_mixture_of_other_formulas": [{"formula": "Zr2O(AsO4)2", "space_group": "C2/m", "share_of_atoms": 0.371, "formation_energy_eV_per_atom": -2.461, "structure_is_by_analogy": true}, {"formula": "BaZr(AsO4)2", "space_group": "C2/m", "share_of_atoms": 0.343, "formation_energy_eV_per_atom": -2.393, "structure_is_from": "the Materials Project"}, {"formula": "ZrAs2O7", "space_group": "P2_1/c", "share_of_atoms": 0.286, "formation_energy_eV_per_atom": -2.053, "structure_is_by_analogy": true}], "energy_above_that_mixture_meV_per_atom": -14}, "notes_on_the_results": {"notes": ["Through its 12 O, Ba shares faces with 2 Zr, edges with 6 As, and corners with 6 Zr. Through its 6 O, Zr1 shares a face with 1 Ba, and corners with 6 As. Through its 6 O, Zr2 shares corners with 3 Ba and 6 As. Through its 4 O, As shares an edge with 1 Ba, and corners with 4 Zr.", "The relaxed crystal is itself among the listed phases, one built by analogy with a form of BaZr₄P₆O₂₄.", "No moments survive from a start with parallel spins.", "The band gap is indirect, from Γ to a point near k = (0.6, −0.38, 0.51). The least direct gap lies at a point near k = (0.6, −0.38, 0.76). Here k is in the reciprocal axes of the conventional cell."]}, "run_times": {"relaxation_and_ground_state": ["The learned potential PET-MAD, first guess at the structure, which DFT may not use (35 atoms): 13 s on 4 vCPUs (AMD EPYC).", "r²SCAN single point, 2 runs (35 atoms): 10 s (16 k-points, spin-polarised) and 11 s (81 k-points) on 16 vCPUs (AMD EPYC).", "r²SCAN relaxation (35 atoms, 16 k-points, 6 steps): 13 s on 16 vCPUs (AMD EPYC).", "r²SCAN single point with band energies, 3 runs (35 atoms, 16 k-points): from 10 s (bands at 15 k-points) to 25 s (bands at 53 k-points) on 16 vCPUs (AMD EPYC), summing to 49 s.", "Together these used 23 vCPU-minutes."]}}